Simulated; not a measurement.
{"formula": "Sr2Ca4Bi3F2", "space_group": "I4/mmm", "property": "orbital make-up of the electronic states", "method": {"name": "r²SCAN+rVV10, with Löwdin's projections of the states", "program": "our DFT code", "known_error": "In our tests on 61 crystals, our DFT code and VASP agreed within 0.05 eV on a centre and 1 point on a share nine times in ten, but another choice of orbitals often changes a share by 10 to 60% of itself, and typically moves a centre by 0.1 eV, or by 0.3 for an early metal's d and 0.7 for a metal's p."}, "notes": ["Our DFT code projects the states on free atoms' orbitals, made orthogonal by Löwdin's method, and our own script averages over energy, so counts and shares are approximate.", "A shell's centre is the mean energy of the middle 80% of its filled states, over all its element's atoms, and its marks are the means around their 10% and 90% points. Its count includes its share of the bonds, so a formally empty shell has one too.", "What a shell has below the lowest energy that is counted, as in the 2s bands of N, O and F, is left out, so its count can be short.", "Energies are from the Fermi level, and states are counted down to −12 eV, or −17 for Bi 6s. A shell may have gaps between its marks, so its centre is a mean and needn't be a level. Weight in a distant band can pull a mark far out, and the centre too.", "Densities of states are of both spins, and are converged to about 5%, except beside narrow peaks and in dips. Those at the Fermi level are averaged over about 0.1 eV, so beside a steep edge they take in its tail.", "The rest of the states lies in shells that aren't named, such as most elements' outer s, or in no orbital, as between the atoms. Most metals' empty p shells aren't projected on, so their neighbours' counts and shares take in part of that weight.", "The empty d shells of Sr and Ca are projected on for the shares, and not for the counts.", "The d shells of Sr and Ca are wide enough to take in part of the neighbours' states, so their weight at the Fermi level can be too high.", "These states are calculated without spin–orbit coupling, which would split Bi 6p."], "structure": {"cell": {"a": 4.863, "c": 25.893}, "sites": [["Sr", "4e", 0, 0, 0.3022], ["Ca", "8g", 0, 0.5, 0.0799], ["Bi", "2a", 0, 0, 0], ["Bi", "4e", 0, 0, 0.1697], ["F", "4e", 0, 0, 0.4056]], "relaxed_in": "r²SCAN+rVV10", "starting_structure": "a calculated one from the Alexandria database"}, "values": {"filled_shells": {"Bi 6s": {"electrons_per_atom": 1.8, "centre_eV": -11.75, "lower_mark_eV": -12.1, "upper_mark_eV": -11.4}, "Bi 6p": {"electrons_per_atom": 4.9, "centre_eV": -3.22, "lower_mark_eV": -4.3, "upper_mark_eV": -2.4}, "F 2p": {"electrons_per_atom": 5.8, "centre_eV": -8.96, "lower_mark_eV": -9.3, "upper_mark_eV": -8.7}}, "states_at_the_fermi_level_per_eV_per_atom": 0.49, "mean_states_per_eV_per_atom_in_ranges_from_the_fermi_level": {"−1.5 to 0 eV": 0.061, "−0.3 to 0 eV": 0.26, "0 to 0.3 eV": 0.84, "0 to 1.5 eV": 0.97}, "shares_at_the_fermi_level_percent": {"Ca 3d": 51, "Sr 4d": 35, "Bi 6p": 2, "F 2p": 1, "the rest": 10}, "states_at_the_fermi_level_per_eV_per_atom_of_its_element": {"Sr 4d": 0.95, "Ca 3d": 0.68, "Bi 6s": 0.006, "Bi 6p": 0.044, "F 2p": 0.029}}, "ground_state": {"method": "r²SCAN+rVV10", "program": "our DFT code", "energy_above_hull_meV_per_atom": 78, "magnetic_order": "none"}, "notes_on_the_results": {"notes": ["Within 1.5 eV of the Fermi level the density of states, per eV and atom and averaged over about 0.1 eV, is highest (1.40) at +1.45 eV. Unaveraged, it is under 0.002, as in a gap or a very light band, from about −1.93 to −0.63 eV."]}, "run_times": {"this_property": ["Our DFT code, r²SCAN+rVV10 single point with density of states, 2 runs (11 atoms, 8×8×8 k-mesh, 14×14×14 k-mesh for the density of states): 28 to 59 s each on 16 vCPUs.", "Of these, the runs added for the analysis of the shells (methods run: r²SCAN+rVV10) used 16 vCPU-minutes.", "Of these, the runs added for the analysis of the Fermi level (methods run: r²SCAN+rVV10) used 7.5 vCPU-minutes.", "A calculation may also rest on runs that weren't added for it."]}}